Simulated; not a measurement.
{"formula": "Li2AgBrCl2", "space_group": "Cmc2_1", "property": "relaxed structure and formation energy", "method": {"name": "r²SCAN", "program": "dft", "known_error": "On oxides and halides in our tests, it missed measured formation enthalpies by 0.07 eV per atom and volumes by 1% on average. Its competing phases and elements may have used any of our builds. Put on one zero, their energies agreed within 0.13 meV per atom in nine of ten, but about one magnetic run in fifty ended in another state."}, "notes": ["A learned potential took the relaxation's first steps, and DFT finished it. No distortion of lower symmetry was looked for, except any that an order of spins or orbitals brings, so the crystal may be unstable against one.", "The hull is built from a list of measured and predicted phases of these elements, in the same method. Most of those were relaxed by a learned potential and then loosely by DFT, which in a few left the potential's cell as it was.", "In our tests the cohesive energies of 22 transition metals missed by 0.4 eV per atom on average, and a compound carries its elements' errors in proportion.", "The formation energy is relative to bcc Li, fcc Ag, solid Br₂ and Cl₂ molecules.", "Our list of phases has no other structure of this formula, so none was compared.", "r²SCAN puts Cu's and Ag's filled d levels too high, so such a compound's gap is typically 1 to 2 eV too narrow, and can close."], "values": {"formation_energy_eV_per_atom": -1.498, "energy_above_hull_meV_per_atom": 35, "cohesive_energy_eV_per_atom": 3.16, "band_gap_eV": 3.5, "gap_is_direct": false, "least_direct_gap_eV": 3.71, "density_g_per_cm3": 3.22, "volume_Å3_per_atom": 23.46, "magnetic_order": "none", "dimensions_of_bonding": 3, "is_polar": true, "nearest_neighbours_Å": {"Li–Cl": 2.36, "Li–Br": 2.54, "Ag–Cl": 2.6}, "neighbours": {"Li": "3 Cl at 2.36 Å and 1 Br at 2.54 Å [LiCl₃Br tetrahedron]", "Ag": "2 Cl at 2.60 Å and 2 Br at 2.71 and 2.76 Å [AgCl₂Br₂ tetrahedron, angles 101 to 120°]", "Br": "2 Li at 2.54 Å and 2 Ag at 2.71 and 2.76 Å", "Cl": "3 Li at 2.36 Å and 1 Ag at 2.60 Å"}, "shortest_distances_of_other_pairs_Å": {"Li–Ag": 3.9, "Li–Li": 3.91}, "lowest_mixture_of_other_formulas": [{"formula": "LiCl", "space_group": "Fm-3m", "share_of_atoms": 0.667, "formation_energy_eV_per_atom": -2.071, "structure_is_from": "the Materials Project"}, {"formula": "AgBr", "space_group": "Fm-3m", "share_of_atoms": 0.333, "formation_energy_eV_per_atom": -0.456, "structure_is_from": "the Materials Project"}], "energy_above_that_mixture_meV_per_atom": 35}, "structure": {"cell": {"a": 12.43, "b": 7.02, "c": 6.453}, "sites": [["Li", "8b", 0.1776, 0.157, 0], ["Ag", "4a", 0, 0.3148, 0.4668], ["Br", "4a", 0, 0.3054, 0.8937], ["Cl", "8b", 0.1816, 0.1551, 0.3656]], "relaxed_in": "r²SCAN", "before_relaxation": {"source": "a calculated one from the Alexandria database", "space_group": "Cmc2_1", "cell": {"a": 12.502, "b": 7.14, "c": 6.522}, "sites": [["Li", "8b", 0.1775, 0.1576, 0], ["Ag", "4a", 0, 0.3161, 0.468], ["Br", "4a", 0, 0.3083, 0.8928], ["Cl", "8b", 0.1811, 0.1534, 0.3664]]}}, "notes_on_the_results": {"notes": ["Through its 1 Br and 3 Cl, Li shares corners with 7 Li (Li–Cl/Br–Li 112 to 121°) and 5 Ag. Through its 2 Br and 2 Cl, Ag shares corners with 10 Li and 2 Ag (Ag–Br–Ag 99°).", "No moments survive from a start with parallel spins.", "The band gap is indirect, from a point near k = (0.42, 0.43, 0.43) to Γ. The least direct gap lies at Γ. Here k is in the reciprocal axes of the conventional cell."]}, "run_times": {"relaxation_and_ground_state": ["The learned potential PET-MAD, first guess at the structure, which DFT may not use (12 atoms): 9 s on 4 vCPUs (AMD EPYC).", "r²SCAN single point, 2 runs (12 atoms): 19 s (36 k-points, spin-polarised) and 23 s (144 k-points) on 4 vCPUs (Intel Xeon).", "r²SCAN relaxation (12 atoms, 36 k-points, 5 steps): 36 s on 4 vCPUs (Intel Xeon).", "r²SCAN single point with band energies (12 atoms, 36 k-points, bands at 64 k-points): 11 s on 16 vCPUs (Intel Xeon).", "r²SCAN single point with band energies (12 atoms, 36 k-points, bands at 19 k-points): 21 s on 4 vCPUs (Intel Xeon).", "Together these used 10 vCPU-minutes."]}}